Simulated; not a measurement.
{"formula": "Li4(OH)3Br", "space_group": "P2_1/m", "property": "Seebeck coefficient against doping and temperature", "of": {"carriers": "electrons"}, "method": {"name": "Boltzmann equation at a constant relaxation time, on r²SCAN's bands with spin–orbit coupling", "program": "The DFT code and BoltzTraP2 26.3.1", "known_error": "In our only tests with gaps over 1 eV in r²SCAN, on three oxides and TiCoSb, whose gaps reach 2.2 eV, it fell short of all 14 measured coefficients, typically by a third."}, "notes": ["BoltzTraP2 interpolated the bands from 134 k-points that symmetry leaves distinct, and misses further points near the edges by about 1 meV.", "Each mass is that of one parabolic band with as many electrons and the same conductivity or Seebeck coefficient.", "The values without an axis are for grains of all orientations side by side. In so low a symmetry the axes are the conductivity's principal ones, which are found anew at each doping and temperature.", "While one sign of carrier conducts, the coefficient depends on how the relaxation time changes with energy, and not on its length. The second set of values has scattering in proportion to the density of states, which in doped crystals missed measurements by more, nearly always falling short, and sometimes had the wrong sign.", "The highest power factor is sought among the dopings of 10¹⁷ to 10²¹ per cm³ that give the coefficient the carriers' own sign, and leave the Fermi level within 0.5 eV of the gap.", "Doping only moves the Fermi level in the static crystal's bands, which is crude at 10²¹ per cm³. Phonon drag and polarons are left out, and whether the crystal can be so doped or so heated isn't calculated.", "The remaining notes are on the crystal's structure and ground state.", "The gap in r²SCAN is typically 20 to 30% too narrow, by our tests."], "caution": "Some of these results are doubtful; see the notes after them.", "structure": {"cell": {"a": 5.385, "b": 7.536, "c": 6.489, "beta": 93.14}, "sites": [["Li", "2e", 0.0732, 0.25, 0.4226], ["Li", "2e", 0.4007, 0.25, 0.19], ["Li", "4f", 0.3503, 0.5216, 0.6339], ["O", "2e", 0.7543, 0.25, 0.2669], ["O", "4f", 0.2896, 0.0552, 0.3539], ["H", "2e", 0.8351, 0.25, 0.1378], ["H", "4f", 0.1948, 0.5301, 0.272], ["Br", "2e", 0.1704, 0.25, 0.8339]], "relaxed_in": "r²SCAN", "starting_structure": "a measured one from the Crystallography Open Database"}, "values": {"net_doping_per_cm3": [1e+18, 1e+19, 1e+20, 1e+21], "seebeck_coefficient_microvolt_per_K": {"300 K": [-416, -225, -75, null], "600 K": [-507, -311, -134, null], "900 K": [-561, -364, -178, null]}, "seebeck_coefficient_with_scattering_by_density_of_states_microvolt_per_K": {"300 K": [-367, -181, -49, null], "600 K": [-458, -263, -95, null], "900 K": [-510, -313, -132, null]}, "seebeck_coefficient_by_axis_microvolt_per_K": {"best conducting": {"300 K": [-417, -225, -76, null], "600 K": [-508, -312, -136, null], "900 K": [-563, -366, -180, null]}, "second": {"300 K": [-416, -225, -75, null], "600 K": [-507, -311, -134, null], "900 K": [-561, -364, -179, null]}, "third": {"300 K": [-416, -224, -74, null], "600 K": [-506, -310, -133, null], "900 K": [-558, -361, -175, null]}}, "conductivity_over_relaxation_time_1e18_per_ohm_m_s": {"300 K": [0.051, 0.5, 4.8, null], "600 K": [0.049, 0.49, 4.7, null], "900 K": [0.047, 0.47, 4.6, null]}, "conductivity_over_relaxation_time_by_axis_1e18_per_ohm_m_s": {"best conducting": {"300 K": [0.058, 0.58, 5.6, null], "600 K": [0.057, 0.56, 5.5, null], "900 K": [0.055, 0.55, 5.4, null]}, "second": {"300 K": [0.047, 0.47, 4.5, null], "600 K": [0.046, 0.46, 4.4, null], "900 K": [0.044, 0.44, 4.3, null]}, "third": {"300 K": [0.046, 0.46, 4.4, null], "600 K": [0.044, 0.44, 4.3, null], "900 K": [0.043, 0.43, 4.1, null]}}, "fermi_level_above_the_conduction_band_bottom_eV": {"300 K": [-0.06, 0.01, 0.13, null], "600 K": [-0.17, -0.05, 0.12, null], "900 K": [-0.31, -0.13, 0.09, null]}, "conductivity_mass_in_electron_masses": {"300 K": [0.56, 0.56, 0.58, null], "600 K": [0.58, 0.58, 0.59, null], "900 K": [0.59, 0.6, 0.61, null]}, "seebeck_mass_in_electron_masses": {"300 K": [0.55, 0.55, 0.56, null], "600 K": [0.56, 0.56, 0.56, null], "900 K": [0.56, 0.56, 0.57, null]}, "highest_power_factor_over_relaxation_time_1e10_W_per_m_K2_s": {"300 K": 3.1, "600 K": 8.5, "900 K": 15}, "doping_at_that_power_factor_per_cm3": {"300 K": 4e+19, "600 K": 1e+20, "900 K": 2e+20}, "seebeck_coefficient_at_that_power_factor_microvolt_per_K": {"300 K": -130, "600 K": -134, "900 K": -136}, "gap_of_these_bands_eV": 5.19}, "ground_state": {"method": "r²SCAN", "program": "dft", "energy_above_hull_meV_per_atom": 0, "magnetic_order": "none"}, "notes_on_the_results": {"notes": ["The bands have a gap of 5.19 eV, against a gap of 5.23 eV without spin–orbit coupling.", "Within 0.3 eV of their bottom, the conduction bands have minima at Γ (one valley).", "A null Seebeck coefficient at one doping is where the Fermi level would lie over 0.5 eV beyond the gap, which wasn't calculated."]}, "run_times": {"this_property": ["r²SCAN+SOC single point with band energies, 3 runs (22 atoms, 36 k-points): from 11 s (bands at 41 k-points) to 17 s (bands at 61 k-points) on 16 vCPUs (AMD EPYC), summing to 41 s.", "BoltzTraP2, band interpolation and Boltzmann transport (22 atoms, 16 bands, 134 irreducible k-points): 6 s on 4 vCPUs (AMD EPYC).", "BoltzTraP2, band interpolation and search for valleys (22 atoms, 16 bands, 134 irreducible k-points): 3 s on 4 vCPUs (AMD EPYC).", "Together these used 12 vCPU-minutes."]}}